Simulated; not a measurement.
{"series": "Core levels of the products of the adsorption of the C2 hydrocarbons on Si(100)-(2×1), with one OH and one H on each dimer, and every OH on the same side of the row", "what_changes": "the order of the C–C bond", "about": "These values are gathered from the members' own records, and the series may have further members that aren't given here. A pair of members is compared in the methods that have both. The methods disagree on it if two put it in opposite orders, each by more than any stated margin, and it's otherwise too close to tell if one is within that margin. Signs are counted likewise. A percentage is null where the mean size is within the margin. Agreement between methods doesn't show that they're right.", "quantities": [{"quantity": "C 1s binding energy from the clean face's vacuum level, in eV", "methods_and_checks": ["Plane-wave PAW DFT in VASP 6.6.1, as the difference of total energies with and without a core hole, corrected on a surface for the hole's periodic images. Each functional takes the same structure, which r²SCAN+rVV10 in our DFT code relaxed, mostly from a learned potential's proposal. Each element's binding energies are tied to one measured line, so the functionals' agreement on their size shows little, and it's their changes between members that test them. The runs have a frozen core, and on our test molecules r²SCAN's 2p shifts of Al, Si, P and S were on average 6 to 7% larger than all-electron PySCF's, by up to 0.6 eV, and some metals' were off by as large a share or more. A small shift whose initial- and final-state parts nearly cancel can be off by a larger one. A member with unlike atoms of an element gives the sort that its note names. Unless the quantity names an element, that atom can be of another element from one member to the next, as the one that binds comes first. Outside metals each face has its own zero, its vacuum level, so a change of binding energy between faces includes that of their potentials, and spectra wouldn't show it as it stands. Members can differ in their site and coverage, and their own records have the known errors."], "members": [{"member": "C2H4", "note": "1s of C in C2H4, bonded to 2 H and C, and to Si of the surface", "r²SCAN": 288.57, "HSE06": 288.63, "PBEsol": 288.62}, {"member": "C2H2", "note": "1s of C in C2H2, bonded to H and C, and to Si of the surface; its own record has a doubt. Its energy was slow to settle, probably as electrons drifted into a level that the hole pulls down, so every functional's value may include some or all of that transfer.", "r²SCAN": 288.18, "HSE06": 288.3, "PBEsol": 288.24}], "agreement": {"margin": 0.1, "all methods": {"on_each_member's_sign": {"agree": 2, "disagree": 0}, "on_each_pair's_order": {"agree": 1, "disagree": 0}}, "HSE06 against r²SCAN": {"on_each_member's_sign": {"agree": 2, "disagree": 0}, "on_each_pair's_order": {"agree": 1, "disagree": 0}, "mean_difference": 0.09, "mean_absolute_difference_as_percent_of_the_mean_size": 0.0, "mean_absolute_difference_in_changes_between_members_as_percent_of_their_mean_size": 15.4}, "PBEsol against r²SCAN": {"on_each_member's_sign": {"agree": 2, "disagree": 0}, "on_each_pair's_order": {"agree": 1, "disagree": 0}, "mean_difference": 0.055, "mean_absolute_difference_as_percent_of_the_mean_size": 0.0, "mean_absolute_difference_in_changes_between_members_as_percent_of_their_mean_size": 2.6}}}, {"quantity": "shift of the named atom's line from the free molecule's, in eV", "methods_and_checks": ["Plane-wave PAW DFT in VASP 6.6.1, as the difference of total energies with and without a core hole, corrected on a surface for the hole's periodic images. Each functional takes the same structure, which r²SCAN+rVV10 in our DFT code relaxed, mostly from a learned potential's proposal. Each element's binding energies are tied to one measured line, so the functionals' agreement on their size shows little, and it's their changes between members that test them. The runs have a frozen core, and on our test molecules r²SCAN's 2p shifts of Al, Si, P and S were on average 6 to 7% larger than all-electron PySCF's, by up to 0.6 eV, and some metals' were off by as large a share or more. A small shift whose initial- and final-state parts nearly cancel can be off by a larger one. A member with unlike atoms of an element gives the sort that its note names. Unless the quantity names an element, that atom can be of another element from one member to the next, as the one that binds comes first. Outside metals each face has its own zero, its vacuum level, so a change of binding energy between faces includes that of their potentials, and spectra wouldn't show it as it stands. Members can differ in their site and coverage, and their own records have the known errors."], "members": [{"member": "C2H4", "note": "1s of C in C2H4, bonded to 2 H and C, and to Si of the surface; counted from free C2H4's C bonded to 2 H and C", "r²SCAN": -2.26, "HSE06": -2.23, "PBEsol": -2.31}, {"member": "C2H2", "note": "1s of C in C2H2, bonded to H and C, and to Si of the surface; counted from free C2H2's C bonded to H and C; its own record has a doubt. Its energy was slow to settle, probably as electrons drifted into a level that the hole pulls down, so every functional's value may include some or all of that transfer.", "r²SCAN": -3.18, "HSE06": -3.11, "PBEsol": -3.23}], "agreement": {"margin": 0.1, "all methods": {"on_each_member's_sign": {"agree": 2, "disagree": 0}, "on_each_pair's_order": {"agree": 1, "disagree": 0}}, "HSE06 against r²SCAN": {"on_each_member's_sign": {"agree": 2, "disagree": 0}, "on_each_pair's_order": {"agree": 1, "disagree": 0}, "mean_difference": 0.05, "mean_absolute_difference_as_percent_of_the_mean_size": 1.8, "mean_absolute_difference_in_changes_between_members_as_percent_of_their_mean_size": 4.3}, "PBEsol against r²SCAN": {"on_each_member's_sign": {"agree": 2, "disagree": 0}, "on_each_pair's_order": {"agree": 1, "disagree": 0}, "mean_difference": -0.05, "mean_absolute_difference_as_percent_of_the_mean_size": 1.8, "mean_absolute_difference_in_changes_between_members_as_percent_of_their_mean_size": 0.0}}}, {"quantity": "shift from the substrate's own line, of a surface atom that the species has changed, in eV", "methods_and_checks": ["Plane-wave PAW DFT in VASP 6.6.1, as the difference of total energies with and without a core hole, corrected on a surface for the hole's periodic images. Each functional takes the same structure, which r²SCAN+rVV10 in our DFT code relaxed, mostly from a learned potential's proposal. Each element's binding energies are tied to one measured line, so the functionals' agreement on their size shows little, and it's their changes between members that test them. The runs have a frozen core, and on our test molecules r²SCAN's 2p shifts of Al, Si, P and S were on average 6 to 7% larger than all-electron PySCF's, by up to 0.6 eV, and some metals' were off by as large a share or more. A small shift whose initial- and final-state parts nearly cancel can be off by a larger one. A member with unlike atoms of an element gives the sort that its note names. Unless the quantity names an element, that atom can be of another element from one member to the next, as the one that binds comes first. Outside metals each face has its own zero, its vacuum level, so a change of binding energy between faces includes that of their potentials, and spectra wouldn't show it as it stands. Members can differ in their site and coverage, and their own records have the known errors."], "members": [{"member": "C2H4", "note": "2p3/2 of surface Si bonded to O and 2 Si, and to C of the species", "r²SCAN": 1.1, "HSE06": 1.07, "PBEsol": 0.97}, {"member": "C2H2", "note": "2p3/2 of surface Si bonded to O and 2 Si, and to C of the species", "r²SCAN": 1.14, "HSE06": 1.12, "PBEsol": 0.99}], "agreement": {"margin": 0.1, "all methods": {"on_each_member's_sign": {"agree": 2, "disagree": 0}, "on_each_pair's_order": {"agree": 0, "disagree": 0, "too_close_to_tell": 1}}, "HSE06 against r²SCAN": {"on_each_member's_sign": {"agree": 2, "disagree": 0}, "on_each_pair's_order": {"agree": 0, "disagree": 0, "too_close_to_tell": 1}, "mean_difference": -0.025, "mean_absolute_difference_as_percent_of_the_mean_size": 2.2, "mean_absolute_difference_in_changes_between_members_as_percent_of_their_mean_size": null}, "PBEsol against r²SCAN": {"on_each_member's_sign": {"agree": 2, "disagree": 0}, "on_each_pair's_order": {"agree": 0, "disagree": 0, "too_close_to_tell": 1}, "mean_difference": -0.14, "mean_absolute_difference_as_percent_of_the_mean_size": 12.5, "mean_absolute_difference_in_changes_between_members_as_percent_of_their_mean_size": null}}}]}